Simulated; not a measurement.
{"formula": "Ca3Au2Ge3", "space_group": "Cmcm", "property": "plasma frequency and Fermi velocity", "method": {"name": "r²SCAN", "program": "The DFT code and BoltzTraP2 26.3.1", "known_error": "In our tests on 28 metals, its plasma frequencies missed the measured ones by 13% in the median and were mostly too high, most of all in the magnets Fe and FeSn, at 1.7 and 2.6 times the measured."}, "notes": ["BoltzTraP2 interpolated the bands from 1910 irreducible k-points. The sums over the Fermi surface are at 300 K, without spin–orbit coupling. The plasma frequency is Drude's, unscreened. All electrons are taken to have one mean free path λ, which isn't calculated. Correlations that make electrons heavier are left out."], "structure": {"cell": {"a": 4.447, "b": 10.701, "c": 14.859}, "sites": [["Ca", "4c", 0, 0.1225, 0.25], ["Ca", "8f", 0, 0.3978, 0.1097], ["Au", "8f", 0, 0.3107, 0.6041], ["Ge", "4c", 0, 0.8297, 0.25], ["Ge", "8f", 0, 0.1061, 0.0357]], "relaxed_in": "r²SCAN", "starting_structure": "a calculated one from the Alexandria database"}, "values": {"plasma_frequency_eV": 3.32, "rms_fermi_velocity_1e5_m_per_s": 5.22, "resistivity_times_mean_free_path_1e-16_ohm_m2": 24.3, "lowest_plasma_frequency_eV": 2.57, "highest_plasma_frequency_eV": 4.19, "resistivity_times_mean_free_path_along_best_axis_1e-16_ohm_m2": 16.2, "resistivity_times_mean_free_path_along_worst_axis_1e-16_ohm_m2": 39.1}, "ground_state": {"method": "r²SCAN", "program": "dft", "energy_above_hull_meV_per_atom": 30, "magnetic_order": "none"}, "notes_on_the_results": {"notes": ["The plasma frequency is 4.19 eV along a, 2.99 along b and 2.57 along c, with a root mean square of 3.32. On their own k-mesh, these sums have 0.34 states per eV and atom at the Fermi level.", "The resistivity times λ is 16.2 × 10⁻¹⁶ Ω m² along a, 27.9 along b and 39.1 along c, with a harmonic mean of 24.3."]}, "run_times": {"this_property": ["r²SCAN single point with band energies, 10 runs (16 atoms, 180 k-points): from 18 s (bands at 60 k-points) to 64 s (bands at 320 k-points) on 16 vCPUs (AMD EPYC), summing to 8.1 min.", "BoltzTraP2, band interpolation and Boltzmann transport, 5 runs (16 atoms, 8 bands): from 3 s (60 irreducible k-points) to 29 s (1,910 irreducible k-points) on 4 vCPUs (AMD EPYC), summing to 46 s.", "Together these used 2.2 vCPU-hours."]}}